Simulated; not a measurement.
{"formula": "Ba5CaTe6", "space_group": "C2/m", "property": "large polarons", "method": {"name": "r²SCAN+rVV10, by Fröhlich's model and Feynman's solution of it, from the band masses, the Born charges and the vibrations at Γ, with the response to a field in r²SCAN", "program": "dft", "known_error": "In our tests on six simple semiconductors and halides, the electrons' coupling lay within 20% of the value that follows from measurements in five (listed by Devreese, arXiv:cond-mat/0004497) and was half of it in CuCl (whose measured phonon we took from memory), and holes, edges of d or f bands and compounds of Pb, Bi or Po weren't tested."}, "notes": ["Spin–orbit coupling is left out. Where an edge is made of the levels of Te, other than s levels, it can change that carrier's mass severalfold, and the other values change with the mass.", "Masses are in electron masses, at the polar phonons' energy from each band edge, and α is the Fröhlich coupling. The model leaves out short-range forces, which can trap a carrier whatever its α.", "Here k is in the reciprocal vectors of the cell that is given.", "The remaining notes are on the crystal's structure and ground state.", "The gap in r²SCAN+rVV10 is typically 20 to 30% too narrow, by our tests.", "With spin–orbit coupling a gap in r²SCAN+rVV10 is usually too narrow, so it needn't be nearer the real one than the gap without."], "caution": "Some of these results are doubtful; see the notes after them.", "structure": {"cell": {"a": 8.469, "b": 14.666, "c": 8.464, "beta": 109.54}, "sites": [["Ba", "2a", 0, 0, 0], ["Ba", "4g", 0, 0.3306, 0], ["Ba", "4h", 0, 0.1658, 0.5], ["Ca", "2d", 0, 0.5, 0.5], ["Te", "4i", 0.2625, 0, 0.7427], ["Te", "8j", 0.2396, 0.3404, 0.7407]], "relaxed_in": "r²SCAN+rVV10", "starting_structure": "a calculated one from the Alexandria database"}, "values": {"electron_frohlich_coupling": null, "electron_polaron_binding_meV": null, "electron_polaron_mass_m_e": null, "hole_frohlich_coupling": 2.02, "hole_polaron_binding_meV": 38, "hole_polaron_mass_m_e": 0.86, "mean_longitudinal_polar_phonon_meV": 18}, "ground_state": {"method": "r²SCAN+rVV10", "program": "dft", "energy_above_hull_meV_per_atom": 24, "magnetic_order": "none"}, "notes_on_the_results": {"notes": ["ε∞ is 5.49 and ε₀ is 11.8, and 1/ε∞ − 1/ε₀, as a mean over directions, is 0.0971. The longitudinal polar modes that screen most lie between 15 and 20 meV.", "Electrons, at the zone-boundary point k = (0.5, 0.5, −0.5): the conductivity mass is 0.38, and α uses ⟨√m⟩² = 0.42. Summed over the polar modes, α is 1.73, and with a mean phonon of 18 meV the length √(ħ/2mω) is 22.3 Å. The polaron is bound by 32.3 meV, and its mass is 0.55. With the band's anisotropy, the coupling is taken to add to the polaron's mass as α = 1.96 would in a round band. By direction and band, the masses run from about 0.28 to 1.3 or more, so one mass stands for them only roughly. None of these numbers for the electrons counts as a value, since in r²SCAN+rVV10 another valley at the zone-boundary point k = (0, 1, 0), or a flat stretch of the band, lies within 0.05 eV of their edge, and the model leaves that out.", "Holes, at Γ: the conductivity mass is 0.58, and α uses ⟨√m⟩² = 0.57, over 3 bands. Summed over the polar modes, α is 2.02, and with a mean phonon of 18 meV the length √(ħ/2mω) is 19.1 Å. The polaron is bound by 37.9 meV, and its mass is 0.86. The bands' mixing, which is left out, would make the polaron heavier. By direction and band, the masses run from about 0.21 to 1.1 or more, so one mass stands for them only roughly."]}, "run_times": {"this_property": ["r²SCAN+rVV10 finite-difference Γ-point phonons with their ground state (12 atoms, 36 k-points): 2.4 min on 16 vCPUs (AMD EPYC).", "r²SCAN DFPT permittivity and Born charges with their ground state (12 atoms, 36 k-points, further k-points of its own for the field's response): 47 s on 16 vCPUs (AMD EPYC).", "r²SCAN+rVV10 single point with band energies, 3 runs (12 atoms, 3×3×3 k-mesh): from 13 s (bands at 22 k-points) to 28 s (bands at 189 k-points) on 16 vCPUs (AMD EPYC), summing to 66 s.", "r²SCAN+rVV10 single point with band energies (12 atoms, 3×3×3 k-mesh, bands at 5 k-points): 15 s on 4 vCPUs (AMD EPYC).", "Together these used 69 vCPU-minutes."]}}